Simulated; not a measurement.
{"material": "amorphous SiO₂/largely crystalline HfO₂ with an oxide layer of 75% Dy and 25% Ti", "family": "dipole layers between amorphous silica and largely crystalline hafnia", "design": {"dopant": "Dy", "codopant": "Ti", "share": 25}, "added_cations_1e14_per_cm2": {"Dy": 5.44, "Ti": 1.81}, "method": "Learned potentials made this structure. NEP89 quenched the two films, and PET-MAD relaxed them, and then, with every mass set to 25 u, melted the middle of the stack at 5000 K, held it at 3200 K for 4.5 ps, cooled it to 1400 K in 9 ps and then to 100 K, and relaxed it. r²SCAN in our DFT code at 500 eV (PAW, Γ point, dipole correction) then relaxed it for up to 12 steps, towards 0.12 eV/Å. Atoms tagged 0 stayed where the potentials put them, and those tagged 2 moved as one body. The undoped stacks' and crystalline oxides' values were calculated beforehand in our DFT code, with the same PAW files. A threshold shift is the vacuum step of a blank, which is the same stack with a layer of HfO₂, less this stack's. The learned potential is poor for open 4f shells, so it melted Y in place of Dy, and only the DFT relaxation tells the two apart. There Dy is trivalent, with its 4f electrons held in the core, so their levels are left out of the gap.", "check_against_measurements": "This method missed its check: for six elements, differences between mean shifts were 0.32 V off, where 0.25 was allowed and predicting no change gives 0.44. That supports a large change's direction, and not its size. The other quantities are unchecked. Measured with Dy alone, in other stacks: about −0.25 V from a 1 nm cap, of which an unknown share reached the interface (Van Elshocht et al., Journal of Vacuum Science and Technology B 27, 209, 2009). Measured with Ti alone, in other stacks: about +0.25 V for 1 nm of its oxide (Maeng et al., Applied Physics Letters 96, 082905, 2010).", "limits": "There is no silicon channel, gate metal or fixed charge, and the layer was put at the interface by hand. The potentials have no explicit long-range electrostatics. PET-MAD's energies favour large dipoles more than r²SCAN's do, so it probably exaggerates differences between layers. The slab's free faces can set its gap. The melt's height is fixed by an assumed volume for each oxide, which the added thickness mostly repeats.", "note": "This is one small glass. Its step scatters from glass to glass by 0.6 to 1.2 V, depending on the layer, so only the mean of many is a prediction. A state's shares are as our DFT code divides it among the atoms, and another division would give other shares.", "caution": "Some of these results are doubtful; see the notes after them.", "zero_of_the_shifts": "The blank only adds HfO₂ to HfO₂, which should shift nothing, yet its vacuum step lies 0.26 ± 0.05 V from that of the stack with no layer, for an unknown cause. So the zero of these shifts is unsure by about that much, and those from the blank were mostly more negative than the measured ones. This layer's mean shift is negative from the blank and positive from the stack with no layer, so the calculation doesn't show which way it moves a threshold.", "threshold_shift_of_all_cells_V": {"mean": -0.188, "standard_error": 0.069, "cells": 127, "mean_from_the_stack_with_no_layer": 0.077}, "r2SCAN": {"vacuum_step_hafnia_less_silica_eV": -1.206, "slab_gap_eV": 3.085, "highest_filled_state_shares": {"Si": 0.0, "O": 0.96, "Hf": 0.04, "Dy": 0.0, "Ti": 0.0}, "lowest_empty_state_shares": {"Si": 0.01, "O": 0.23, "Hf": 0.04, "Dy": 0.01, "Ti": 0.72}, "threshold_shift_V": -0.646, "largest_force_left_eV_per_angstrom": 1.293, "dopants": {"Dy": {"effective_coordination_number": 5.39, "oxygen_bond_angstrom": 2.269, "share_of_its_oxygens_on_Si": 0.38, "share_of_its_oxygens_on_Hf": 0.58}, "Ti": {"effective_coordination_number": 4.31, "oxygen_bond_angstrom": 1.873, "share_of_its_oxygens_on_Si": 0.5, "share_of_its_oxygens_on_Hf": 0.4}}, "Si_O_Si_bridges": 41, "oxygens_on_one_Si": 14, "O_O_bonds": 0}, "structure_from_the_learned_potentials": {"cell_angstrom": [10.5, 10.5, 29.0], "elements": "Si Si Si O O O O O Si O O O O O O O O O Si O Si O O O Si O O O O O Si O Si O O Si Si O Si Si Si O O O Si O O O Si O O Si O Si Si O O O O O O O O Si O O O Si Si O Si Si Hf O O Hf Hf O Hf O O O O O O Hf O Hf O Hf Hf O O Hf Hf O O O O Hf O O Hf O O O O Hf Hf Hf O Hf O O O O O Hf O O O O O Hf O Hf Hf O Hf O O O Hf O Hf O O O O O Hf O O O Dy O Dy O Ti O Dy O Dy Dy O Ti O O Dy O O O O O O", "tags": "101000110010010110110100101010110101100011110110011011010001100101011000122122212221121222221212122211121121112211112121112121221111222221211121111111111111111111111", "positions_angstrom": [[4.816, 6.485, 11.076], [5.356, 6.507, 5.838], [5.534, 1.602, 9.191], [4.18, 5.397, 5.677], [1.628, 4.806, 5.606], [1.114, 8.47, 7.772], [7.435, 1.547, 12.117], [6.344, 9.639, 12.415], [8.049, 5.33, 6.05], [6.78, 2.412, 8.503], [2.575, 3.349, 11.604], [6.089, 2.103, 5.986], [2.906, 4.525, 7.902], [4.645, 2.401, 10.289], [0.042, 10.028, 5.974], [0.217, 4.412, 11.853], [8.25, 4.752, 12.828], [6.75, 5.894, 5.245], [2.885, 5.609, 9.12], [6.124, 5.866, 11.762], [1.043, 8.726, 6.18], [5.23, 7.675, 9.963], [2.514, 9.02, 5.621], [9.442, 9.755, 8.306], [0.768, 1.811, 9.392], [4.476, 9.098, 7.525], [3.024, 2.812, 14.193], [7.927, 3.803, 6.559], [3.277, 0.959, 12.158], [8.487, 1.21, 6.755], [0.299, 4.656, 10.265], [2.272, 1.361, 9.788], [0.017, 8.71, 8.93], [2.256, 8.281, 13.985], [3.513, 2.834, 5.965], [3.213, 2.024, 10.928], [9.993, 10.323, 11.18], [0.571, 7.324, 5.52], [4.574, 1.642, 6.338], [4.758, 7.742, 8.358], [7.082, 0.173, 11.363], [10.224, 1.314, 10.532], [6.146, 0.344, 10.019], [8.45, 9.911, 10.911], [0.358, 5.767, 5.959], [0.747, 3.393, 9.405], [0.507, 9.325, 10.341], [5.62, 6.753, 7.421], [9.351, 6.058, 8.485], [1.476, 5.742, 9.928], [9.298, 5.008, 9.706], [4.083, 9.208, 5.944], [4.048, 5.333, 10.229], [3.014, 6.868, 13.782], [9.804, 0.37, 7.178], [9.633, 7.425, 9.252], [4.896, 7.964, 5.219], [0.142, 5.61, 7.58], [4.504, 1.344, 7.942], [5.799, 8.408, 14.716], [3.829, 6.863, 12.37], [0.369, 1.413, 7.882], [4.37, 0.25, 5.52], [7.184, 5.899, 13.0], [9.456, 5.36, 5.224], [10.3, 10.353, 12.734], [3.315, 7.041, 8.525], [3.211, 1.242, 13.743], [6.966, 8.759, 13.612], [8.207, 6.273, 7.371], [3.06, 4.377, 6.278], [7.349, 2.369, 6.967], [4.735, 7.998, 19.572], [9.976, 5.172, 23.725], [6.479, 7.979, 23.78], [6.399, 0.652, 18.564], [1.229, 9.13, 23.349], [9.978, 10.422, 23.726], [8.226, 3.879, 23.354], [7.885, 9.804, 18.535], [1.228, 7.66, 21.958], [1.226, 5.136, 21.767], [2.976, 5.172, 23.72], [5.076, 4.711, 16.664], [4.686, 7.021, 17.847], [2.978, 1.296, 22.25], [9.938, 8.298, 18.064], [8.23, 9.129, 23.353], [6.474, 2.729, 23.781], [6.477, 1.293, 22.256], [1.227, 3.88, 23.348], [8.225, 2.408, 21.967], [5.181, 2.275, 18.163], [2.978, 6.546, 22.25], [8.273, 3.335, 20.028], [4.736, 10.385, 21.768], [9.606, 0.001, 16.356], [2.978, 7.982, 23.776], [4.733, 5.136, 21.768], [4.728, 3.88, 23.351], [4.804, 9.953, 18.974], [2.977, 7.116, 20.024], [1.109, 2.916, 19.771], [8.228, 7.659, 21.964], [8.111, 2.437, 18.185], [1.577, 6.482, 17.608], [8.227, 5.133, 21.77], [0.755, 5.783, 15.85], [8.237, 7.379, 18.666], [3.394, 5.349, 17.634], [4.73, 7.66, 21.962], [9.975, 1.294, 22.253], [2.264, 4.321, 16.382], [10.049, 4.102, 19.46], [1.101, 1.732, 18.138], [6.565, 7.34, 19.959], [8.227, 10.384, 21.771], [5.837, 6.621, 16.019], [6.477, 5.17, 23.727], [9.958, 1.672, 20.197], [3.123, 4.167, 19.222], [9.859, 6.863, 20.073], [1.226, 10.385, 21.766], [8.226, 3.894, 16.808], [9.981, 7.981, 23.776], [2.897, 0.338, 18.348], [4.731, 9.13, 23.351], [1.225, 2.409, 21.959], [1.012, 7.664, 19.217], [7.838, 5.675, 17.622], [6.548, 1.715, 20.248], [1.373, 9.649, 19.232], [6.479, 6.543, 22.254], [4.728, 2.41, 21.961], [9.977, 6.545, 22.252], [6.478, 10.42, 23.729], [2.979, 10.422, 23.719], [6.502, 4.241, 19.81], [2.976, 2.732, 23.774], [10.332, 7.312, 15.241], [4.844, 3.2, 19.895], [3.004, 1.69, 20.111], [9.978, 2.731, 23.778], [6.512, 0.455, 16.523], [1.442, 2.345, 15.914], [2.028, 0.406, 14.553], [8.653, 2.797, 13.297], [2.898, 9.258, 17.182], [7.883, 9.735, 16.308], [6.515, 5.672, 14.479], [3.76, 9.362, 15.288], [3.881, 6.784, 15.199], [9.992, 0.069, 18.559], [5.122, 2.444, 15.863], [7.719, 7.441, 13.049], [1.565, 3.907, 13.009], [8.133, 9.535, 14.479], [10.058, 4.202, 16.205], [0.219, 9.336, 14.513], [7.375, 3.004, 15.288], [1.904, 5.612, 13.928], [0.392, 2.908, 13.957], [3.281, 1.427, 16.73], [4.61, 0.774, 14.417], [7.276, 8.001, 16.847]]}, "structure_after_r2SCAN": {"cell_angstrom": [10.5, 10.5, 29.0], "elements": "Si Si Si O O O O O Si O O O O O O O O O Si O Si O O O Si O O O O O Si O Si O O Si Si O Si Si Si O O O Si O O O Si O O Si O Si Si O O O O O O O O Si O O O Si Si O Si Si Hf O O Hf Hf O Hf O O O O O O Hf O Hf O Hf Hf O O Hf Hf O O O O Hf O O Hf O O O O Hf Hf Hf O Hf O O O O O Hf O O O O O Hf O Hf Hf O Hf O O O Hf O Hf O O O O O Hf O O O Dy O Dy O Ti O Dy O Dy Dy O Ti O O Dy O O O O O O", "tags": "101000110010010110110100101010110101100011110110011011010001100101011000122122212221121222221212122211121121112211112121112121221111222221211121111111111111111111111", "positions_angstrom": [[4.841, 6.55, 11.085], [5.356, 6.507, 5.838], [5.565, 1.575, 9.161], [4.18, 5.397, 5.677], [1.628, 4.806, 5.606], [1.114, 8.47, 7.772], [7.551, 1.647, 11.913], [6.413, 9.774, 12.371], [8.049, 5.33, 6.05], [6.78, 2.412, 8.503], [2.653, 3.33, 11.5], [6.089, 2.103, 5.986], [2.906, 4.525, 7.902], [4.717, 2.391, 10.266], [0.042, 10.028, 5.974], [0.272, 4.302, 11.804], [8.379, 4.865, 12.496], [6.75, 5.894, 5.245], [2.922, 5.604, 9.13], [6.047, 5.929, 11.964], [1.043, 8.726, 6.18], [5.287, 7.678, 9.939], [2.514, 9.02, 5.621], [9.442, 9.755, 8.306], [0.808, 1.828, 9.36], [4.476, 9.098, 7.525], [3.201, 2.748, 14.046], [7.927, 3.803, 6.559], [3.352, 0.892, 12.018], [8.487, 1.21, 6.755], [0.333, 4.645, 10.229], [2.316, 1.358, 9.7], [0.017, 8.71, 8.93], [2.469, 8.272, 14.253], [3.513, 2.834, 5.965], [3.27, 1.996, 10.832], [10.069, 10.34, 11.158], [0.571, 7.324, 5.52], [4.574, 1.642, 6.338], [4.758, 7.742, 8.358], [7.167, 0.233, 11.272], [10.296, 1.343, 10.533], [6.201, 0.306, 9.942], [8.529, 9.922, 10.894], [0.358, 5.767, 5.959], [0.786, 3.407, 9.342], [0.557, 9.333, 10.314], [5.62, 6.753, 7.421], [9.351, 6.058, 8.485], [1.512, 5.736, 9.942], [9.325, 4.997, 9.699], [4.083, 9.208, 5.944], [4.096, 5.366, 10.247], [3.174, 6.882, 13.773], [9.804, 0.37, 7.178], [9.64, 7.422, 9.262], [4.896, 7.964, 5.219], [0.142, 5.61, 7.58], [4.504, 1.344, 7.942], [5.903, 8.456, 14.632], [3.804, 7.077, 12.276], [0.369, 1.413, 7.882], [4.37, 0.25, 5.52], [7.367, 6.001, 12.966], [9.456, 5.36, 5.224], [10.428, 10.372, 12.695], [3.315, 7.041, 8.525], [3.379, 1.175, 13.592], [7.068, 8.888, 13.536], [8.207, 6.273, 7.371], [3.06, 4.377, 6.278], [7.349, 2.369, 6.967], [4.888, 8.284, 19.119], [10.256, 5.732, 23.414], [6.76, 8.539, 23.469], [6.695, 1.014, 18.391], [1.51, 9.69, 23.038], [10.258, 10.982, 23.415], [8.507, 4.44, 23.043], [8.243, 10.21, 18.325], [1.508, 8.221, 21.648], [1.506, 5.696, 21.456], [3.257, 5.733, 23.409], [5.531, 4.695, 16.485], [4.981, 7.048, 17.558], [3.258, 1.857, 21.939], [10.265, 8.679, 17.593], [8.51, 9.69, 23.042], [6.755, 3.29, 23.47], [6.757, 1.854, 21.944], [1.507, 4.441, 23.037], [8.506, 2.969, 21.656], [5.281, 2.446, 17.907], [3.259, 7.107, 21.939], [8.566, 3.798, 19.628], [5.016, 10.946, 21.457], [9.962, 0.447, 16.102], [3.259, 8.543, 23.465], [5.013, 5.697, 21.458], [5.008, 4.44, 23.04], [5.181, 10.317, 18.87], [3.197, 7.498, 19.781], [1.427, 3.433, 19.444], [8.509, 8.22, 21.653], [8.255, 2.922, 17.795], [1.845, 6.669, 17.201], [8.507, 5.693, 21.459], [0.798, 5.883, 15.603], [8.532, 7.806, 18.433], [3.672, 5.438, 16.998], [5.01, 8.221, 21.651], [10.256, 1.854, 21.942], [2.327, 4.299, 16.097], [10.364, 4.575, 19.116], [1.446, 2.066, 17.942], [6.812, 7.781, 19.6], [8.507, 10.944, 21.46], [6.306, 6.875, 16.014], [6.757, 5.731, 23.416], [10.19, 2.185, 19.871], [3.356, 4.516, 18.827], [10.184, 7.37, 19.708], [1.506, 10.946, 21.455], [8.038, 4.259, 16.294], [10.261, 8.542, 23.465], [3.232, 0.617, 18.361], [5.012, 9.69, 23.04], [1.506, 2.969, 21.648], [1.362, 8.015, 18.72], [7.96, 6.127, 17.302], [6.846, 2.218, 19.938], [1.608, 10.024, 18.963], [6.759, 7.104, 21.943], [5.008, 2.971, 21.65], [10.257, 7.105, 21.941], [6.758, 10.98, 23.418], [3.259, 10.983, 23.408], [6.761, 4.676, 19.445], [3.256, 3.293, 23.463], [10.351, 7.353, 14.919], [5.118, 3.636, 19.53], [3.296, 2.114, 19.845], [10.258, 3.292, 23.467], [6.744, 0.732, 16.344], [1.579, 2.255, 15.72], [2.208, 0.368, 14.426], [8.844, 2.918, 13.015], [3.415, 9.174, 17.534], [8.21, 10.147, 16.156], [7.15, 5.736, 14.636], [3.954, 9.505, 15.42], [4.146, 6.504, 15.054], [10.301, 0.508, 18.366], [5.353, 2.434, 15.593], [7.8, 7.578, 12.927], [1.704, 3.905, 12.925], [8.241, 9.699, 14.374], [9.92, 4.486, 15.859], [0.393, 9.391, 14.463], [7.468, 2.988, 14.874], [1.999, 5.674, 13.762], [0.547, 2.891, 13.855], [3.493, 1.16, 16.502], [4.786, 0.712, 14.239], [7.513, 8.47, 16.686]]}, "notes_on_the_results": {"known_limit": "Where our DFT code holds a lanthanide's 4f shell in the core, it uses pslibrary's PAW files with an added f projector. That projector was set by agreement with VASP, so a repeat in VASP isn't wholly independent. "}, "run_times": ["melt and quench of 2 cells with the learned potential PET-MAD, 64 runs (165 atoms): 1,990 to 5,839 s each on 4 vCPUs (AMD EPYC, Intel Xeon).", "r²SCAN relaxation in our DFT code, 128 runs (165 atoms): 114 to 1,464 s each on 16 vCPUs (AMD EPYC, Intel Xeon).", "HSE06 single point in our DFT code, 4 runs (165 atoms): 517 to 882 s each on 16 vCPUs (AMD EPYC)."]}